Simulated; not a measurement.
{"formula": "Cr(NH3)2HP2O7·3H2O", "space_group": "P-1", "property": "band gap", "method": {"name": "HSE06, without phonons or spin–orbit coupling", "program": "dft", "known_error": "In our tests on 44 magnetic insulators of 3d metals, HSE06 missed the measured gap, mostly an edge of absorption, by 0.7 eV on average, and was usually too wide."}, "notes": ["Excitations within a partly filled d shell can absorb light far below this gap.", "Coordinates of k are in the reciprocal axes of the conventional cell.", "The remaining notes are on the crystal's structure and ground state.", "r²SCAN+U+rVV10 can choose the wrong magnetic order, or give one to a crystal that really has none."], "caution": "The crystal's structure or ground state is in some doubt; see the notes after the results.", "structure": {"cell": {"a": 6.865, "b": 8.098, "c": 9.52, "alpha": 104.48, "beta": 100.36, "gamma": 101.82}, "sites": [["N", "2i", 0.1626, 0.4292, 0.3898], ["N", "2i", 0.3126, 0.2124, -0.0054], ["H", "2i", 0.0437, 0.3414, 0.4051], ["H", "2i", 0.0456, 0.6918, 0.0237], ["H", "2i", 0.1079, 0.2937, 0.7192], ["H", "2i", 0.1381, 0.729, 0.888], ["H", "2i", 0.1178, 0.5415, 0.3893], ["H", "2i", 0.2079, 0.0964, 0.9324], ["H", "2i", 0.2078, 0.211, 0.5931], ["H", "2i", 0.2217, 0.9286, 0.5041], ["H", "2i", 0.2795, 0.4648, 0.4833], ["H", "2i", 0.297, 0.646, 0.2021], ["H", "2i", 0.3204, 0.2959, 0.9308], ["H", "2i", 0.4513, 0.1826, 0.0134], ["H", "2i", 0.4749, 0.3878, 0.7597], ["Cr", "2i", 0.2462, 0.3197, 0.1964], ["P", "2i", 0.2189, 0.9646, 0.278], ["P", "2i", 0.3805, 0.8257, 0.7109], ["O", "2i", 0.0172, 0.6564, 0.9133], ["O", "2i", 0.1219, 0.0769, 0.1961], ["O", "2i", 0.1193, 0.7683, 0.2133], ["O", "2i", 0.2223, 0.0285, 0.4464], ["O", "2i", 0.212, 0.8048, 0.5757], ["O", "2i", 0.2289, 0.3142, 0.6787], ["O", "2i", 0.3148, 0.845, 0.8549], ["O", "2i", 0.3786, 0.5589, 0.1846], ["O", "2i", 0.4517, 0.9874, 0.2652], ["O", "2i", 0.5033, 0.3168, 0.3221]], "relaxed_in": "r²SCAN+U+rVV10 (U = 1 eV on Cr)", "starting_structure": "a calculated one from the Materials Project"}, "values": {"band_gap_eV": 5.85, "gap_type": "indirect, but nearly direct", "valence_top_at": "zone-boundary point k = (0.5, −0.5, 0)", "conduction_bottom_at": "zone-boundary point k = (0, 0, 0.5)", "least_direct_gap_eV": 5.87, "least_direct_gap_at": "zone-boundary point k = (0.5, 0, 0)", "sizes_of_the_largest_moments_within_atomic_spheres_μB": {"Cr": 2.46}}, "ground_state": {"method": "r²SCAN+U+rVV10", "program": "dft", "energy_above_hull_meV_per_atom": 25, "band_gap_eV": 4.26, "magnetic_order": "antiferromagnetic", "kind_of_order_is_decided_in_this_method": false}, "notes_on_the_results": {"notes": ["The remaining notes are on the crystal's structure and ground state.", "The magnetic order is undecided, since the lowest states are too close to rank with confidence.", "The gap depends on the order: in r²SCAN+U+rVV10 and on the same k-points, another state, with a net moment of 3.0 μB per formula unit, has a gap that is 0.07 eV narrower."]}, "run_times": {"this_property": ["HSE06 single point with band energies (56 atoms, 12 k-points, bands at 6 k-points, spin-polarised): 53 s on 16 vCPUs (AMD EPYC)."]}}